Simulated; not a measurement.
{"formula": "LaRu2", "space_group": "R-3m", "property": "relaxed structure and ground state", "method": {"name": "B3LYP", "program": "dft", "in_general": "The crystal is relaxed with density functional theory in a plane-wave PAW code, using B3LYP, a hybrid functional that was fitted to molecules, with a fifth of exact exchange, with spin. DFT starts from a learned potential's guess (PET-MAD or PET-OMat) where that lies near the starting structure, and from the starting structure too where the guess goes far. A few collinear magnetic orders are tried wherever a moment survives, and the relaxation keeps the starting symmetry unless such an order lowers it. All this is at 0 K, for perfectly ordered crystals, without zero-point energy, spin–orbit coupling, a Hubbard U or long-range dispersion forces. Here r²SCAN relaxes each crystal first and searches its magnetic orders. B3LYP then relaxes it again on a coarser k-mesh, and its energy is corrected to the usual mesh by the change that r²SCAN shows between the two. In HSE06, where we tested it, that leaves an error of about 2 meV per atom in an insulator, and up to 20 in a metal. Where both functionals give a crystal no moments and a gap of over 0.15 eV, and r²SCAN shows that the coarser mesh displaces its structure, that is corrected in the same way.", "caveats": ["In a magnetic alloy or element, B3LYP has several states of the d orbitals, and one of lower symmetry may lie below this one. In our tests in HSE06 one did in four of eight such metals, by 0.04 to 0.21 eV per atom."]}, "notes": ["In a magnetic alloy or element, B3LYP has several states of the d orbitals, and one of lower symmetry may lie below this one. In our tests in HSE06 one did in four of eight such metals, by 0.04 to 0.21 eV per atom.", "B3LYP began from r²SCAN's result, and ran on a coarser k-mesh. Its energy is corrected to the usual mesh by the change that r²SCAN shows between the two, which in a metal leaves it uncertain by 5 to 20 meV per atom."], "structure": {"cell": {"a": 5.366, "c": 14.344}, "sites": [["La", "6c", 0, 0, 0.3778], ["Ru", "3a", 0, 0, 0], ["Ru", "9d", 0.5, 0, 0.5]], "relaxed_in": "B3LYP", "starting_structure": "a measured one from the Crystallography Open Database", "before_relaxation": {"space_group": "Fd-3m", "origin_choice": 2, "cell": {"a": 7.71}, "sites": [["La", "8a", 0.125, 0.125, 0.125], ["Ru", "16d", 0.5, 0.5, 0.5]]}}, "values": {"volume_Å3_per_atom": 19.87, "density_g_per_cm3": 9.5, "formation_energy_eV_per_atom": -0.228, "band_gap_eV": 0.0, "magnetic_order": "ferrimagnetic", "net_spin_moment_μB_per_formula_unit": 0.25, "largest_atomic_spin_moment_μB": 0.94}, "measured": ["Measured at an unlisted temperature, in space group Fd-3m: a = 7.710 Å (Dewees et al., Journal of the Less-Common Metals 86, L9, 1982; COD 1523459). The relaxed volume is 4.1% larger. The relaxed crystal is less symmetric than the measured one: its cell's shape differs by strains of up to 5.8%, and its atoms are displaced by up to 0.04 Å."], "notes_on_the_results": {"notes": ["Relaxed LaRu₂: space group R-3m, 6 atoms in the primitive cell, 19.87 Å³ per atom, 9.50 g/cm³", "The crystal began in space group Fd-3m with 6 atoms in the primitive cell, and lost some of that symmetry.", "Neighbours: La has 12 Ru (3 at 3.16, 6 at 3.21 and 3 at 3.40 Å) and 4 La (3 at 3.35 and 1 at 3.51 Å). Ru1 has 6 Ru at 2.85 Å and 6 La at 3.16 Å [icosahedron]. Ru2 has 6 Ru (4 at 2.68 and 2 at 2.85 Å) and 6 La (4 at 3.21 and 2 at 3.40 Å) [icosahedron].", "Formation energy: −0.228 eV per atom, from double hcp La (space group P6_3/mmc) and hcp Ru (space group P6_3/mmc).", "Magnetism: ferrimagnetic, with a net moment of 0.25 μB per formula unit (μ₀M = 0.050 T). Spins are parallel out to 4.65 Å, and opposed in all of the Ru2–Ru2 pairs at 5.03 Å and in none at 5.37 Å. That leaves out the Ru atoms with smaller moments. The moments within atomic spheres, whose radii are about 0.4 of each atom's shortest bond and so grow with it, are La 0.02 and −0.06; Ru2 0.94 and −0.85; Ru1 0.46 μB. This order is the lowest that a search in r²SCAN found from seven collinear starts. In r²SCAN itself, the best order with opposed spins lies 0.6 meV per magnetic atom below parallel spins.", "r²SCAN had relaxed the crystal to 18.93 Å³ per atom.", "Band gap (B3LYP): none, so it is a metal."], "on_the_method": {"caveats": ["Its ground state is ferrimagnetic by opposed spins, unequal in size or number, on sites that are all alike in the starting structure."]}}, "run_times": {"this_calculation": ["r²SCAN single point, 15 runs: from 3 s (6 atoms, 128 k-points) to 53 s (12 atoms, 216 k-points, spin-polarised, light settings) on 4 vCPUs, summing to 3.9 min.", "r²SCAN single point, 4 runs (12 atoms, spin-polarised): from 8 s (256 k-points, light settings) to 33 s (400 k-points) on 16 vCPUs, summing to 77 s.", "r²SCAN relaxation, 2 runs (6 atoms, 7×7×7 k-mesh, spin-polarised): 11 s (4 steps) and 13 s (5 steps) on 4 vCPUs (AMD EPYC).", "r²SCAN relaxation (12 atoms, 512 k-points, spin-polarised, 9 steps): 58 s on 16 vCPUs (AMD EPYC).", "B3LYP single point, 6 runs: from 78 s (6 atoms, 128 k-points) to 10 min (12 atoms, 64 k-points, spin-polarised) on 16 vCPUs, summing to 33 min.", "B3LYP relaxation, 2 runs: 3.7 min (6 atoms, 128 k-points, 5 steps) and 55 min (12 atoms, 64 k-points, spin-polarised, 10 steps) on 16 vCPUs.", "Together these used 25 vCPU-hours."]}}